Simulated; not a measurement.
{"material": "bilayer ZnIn₂S₄", "family": "van der Waals bilayers", "design": {"layer": "ZnIn2S4"}, "joint": "bilayer ZnIn₂S₄", "method": "Two layers in vacuum, at 0 K, with their atoms and lattice relaxed in r²SCAN+rVV10 (PAW, 500 eV, and 700 eV for the lattice). They are also pressed up to 1.2 Å closer and relaxed again, and the lower minimum is kept. Stiffnesses are those between the layers' centres of mass, with each plane of atoms free to move as a whole, and that for shear is the mean of two directions. The parted layers keep the joint's lattice. Where a crystal has two unlike gaps that alternate, only one is calculated. What is given for one layer is the bottom one's, and the top one may differ. A gap under 0.05 eV is given as 0. None is given unless r²SCAN+rVV10's runs agree in each atom's moment and in the direct gap at the zone's centre, and HSE06 keeps the atoms' spins. No other stacking, magnetic order or charge-density wave is sought. The band gaps weren't checked against measurements.", "check_against_measurements": {"summary": "Against the shear modes of few-layer graphene, hBN and 18 stacks of chalcogenides, measured by Raman scattering or pump and probe, the mean shear stiffness was 38% off in a change between two of them, and it met the check's bar only without Bi₂Te₃ (Zhao et al., 2014), which had been set aside beforehand. It was too low in every case, and by 26 to 62% in the tellurides, among them MnBi₂Te₄ (Bartram et al., 2022), the only magnet or ternary, and one crystal's softer direction was threefold off (Froehlicher et al., 2017). Against breathing modes the normal stiffness was too low in 17 of 20 crystals, and most of its error is from Bi₂Te₃ and MnBi₂Te₄, whose measurements others contradict. The gap was 0.15 Å wider on average than 26 bulk crystals' (Crystallography Open Database), or 0.08 Å without the four whose outermost atoms are pnictogens. The work of separation missed its bar, and at 0.19 J/m² off in a change did no better than predicting none.", "properties": {"shear stiffness": {"bar": "met", "least_change_taken_as_resolved": "40%"}, "normal stiffness": {"bar": "missed, with an error in a change of 76% on all 20 crystals, against a bar of 28%, and 104% for predicting no change", "least_change_taken_as_resolved": "80%"}, "gap between the layers": {"bar": "missed, with an error in a change of 0.33 Å, against a bar of 0.15, and 0.64 for predicting no change", "least_change_taken_as_resolved": "0.35 Å"}}, "failed": {"work of separation": "an error in a change of 0.19 J/m², against a bar of 0.10 and 0.19 for predicting no change"}}, "start": "The layers began as they lie in a measured crystal (the Crystallography Open Database's entry 1539811; Soviet Physics, Crystallography 16, 190, 1971). That structure has Zn on one face of each layer and In on the other, in tetrahedral sites that the two can share. Here its cell was first doubled, with rows of Zn and In alternating on both faces, and each layer's halves were given the same heights. That order is assumed, and isn't a measured one. No other is sought. Their gap began at 3.09 Å. Once relaxed, they were pressed 1.2 Å closer and relaxed again, which led to the same energy, within 0.002 J/m².", "spins": "The calculation has no spin polarisation.", "k_mesh": [14, 8], "values": {"normal_stiffness_GPa_per_nm": 47.3, "breathing_mode_per_cm": 22.0, "breathing_mode_share_of_rigid_motion": 0.99, "shear_stiffness_GPa_per_nm": 14.1, "shear_modes_per_cm": [11.6, 11.8], "gap_between_outermost_nuclei_angstrom": 2.959, "nearest_atoms": "S–In", "nearest_distance_angstrom": 3.73, "work_of_separation_J_per_m2": 0.289, "rigid_pull_angstrom_and_J_per_m2": [[-0.359, 0.0583], [-0.179, 0.012], [0.001, 0.0], [0.181, 0.0083], [0.361, 0.0275], [0.541, 0.0517], [0.721, 0.077], [0.901, 0.1016], [1.081, 0.1241]], "one_layer_as_it_lies_in_the_joint": {"method": "HSE06 plus r²SCAN+rVV10's spin–orbit shift", "band_gap_eV": 2.91}, "bilayer": {"method": "HSE06 plus r²SCAN+rVV10's spin–orbit shift", "band_gap_eV": 2.72}}, "structure_before_relaxing": {"lattice_angstrom": [[3.85, 0.0, 0.0], [0.0, 6.6684, 0.0], [0.0, 0.0, 37.8]], "symbols": ["Zn", "S", "S", "In", "S", "In", "S", "In", "S", "S", "In", "S", "Zn", "S", "Zn", "S", "S", "In", "S", "In", "S", "In", "S", "S", "In", "S", "Zn", "S"], "positions_angstrom": [[0.0, 2.223, 8.881], [1.925, 1.111, 8.102], [0.0, 2.223, 11.339], [0.0, 0.0, 12.73], [1.925, 1.111, 14.121], [1.925, 1.111, 16.579], [0.0, 2.223, 17.357], [1.925, 5.557, 8.881], [0.0, 4.446, 8.102], [1.925, 5.557, 11.339], [1.925, 3.334, 12.73], [0.0, 4.446, 14.121], [0.0, 4.446, 16.579], [1.925, 5.557, 17.357], [1.925, 1.111, 28.919], [0.0, 2.223, 29.697], [1.925, 1.111, 26.461], [0.0, 0.0, 25.07], [0.0, 2.223, 23.679], [0.0, 2.223, 21.221], [1.925, 1.111, 20.442], [0.0, 4.446, 28.919], [1.925, 5.557, 29.697], [0.0, 4.446, 26.461], [1.925, 3.334, 25.07], [1.925, 5.557, 23.679], [1.925, 5.557, 21.221], [0.0, 4.446, 20.442]], "layer": [0, 0, 0, 0, 0, 0, 0, 0, 0, 0, 0, 0, 0, 0, 1, 1, 1, 1, 1, 1, 1, 1, 1, 1, 1, 1, 1, 1]}, "structure": {"lattice_angstrom": [[3.861, 0.0, 0.0], [0.0, 6.6809, 0.0], [0.0, 0.0, 37.8]], "symbols": ["Zn", "S", "S", "In", "S", "In", "S", "In", "S", "S", "In", "S", "Zn", "S", "Zn", "S", "S", "In", "S", "In", "S", "In", "S", "S", "In", "S", "Zn", "S"], "positions_angstrom": [[0.0, 2.2, 8.952], [1.93, 1.26, 8.08], [0.0, 2.226, 11.323], [0.0, 0.009, 12.716], [1.93, 1.119, 14.111], [1.93, 1.057, 16.652], [0.0, 2.356, 17.42], [1.93, 5.628, 8.793], [0.0, 4.348, 7.989], [1.93, 5.579, 11.323], [1.93, 3.344, 12.707], [0.0, 4.462, 14.09], [0.0, 4.498, 16.448], [1.93, 5.419, 17.324], [1.93, 1.14, 28.847], [0.0, 2.08, 29.719], [1.93, 1.114, 26.476], [0.0, -0.003, 25.092], [0.0, 2.221, 23.688], [0.0, 2.283, 21.147], [1.93, 0.984, 20.379], [0.0, 4.393, 29.006], [1.93, 5.673, 29.81], [0.0, 4.443, 26.476], [1.93, 3.331, 25.083], [1.93, 5.559, 23.709], [1.93, 5.524, 21.351], [0.0, 4.603, 20.475]], "layer": [0, 0, 0, 0, 0, 0, 0, 0, 0, 0, 0, 0, 0, 0, 1, 1, 1, 1, 1, 1, 1, 1, 1, 1, 1, 1, 1, 1]}, "run_times": ["r²SCAN+rVV10 relaxation of the lattice in the DFT code, 2 runs (28 atoms): 119 to 176 s each on 32 vCPUs (AMD EPYC).", "r²SCAN+rVV10 relaxation, 3 runs (14 to 28 atoms): 13 to 158 s each on 32 vCPUs (AMD EPYC, Intel Xeon).", "r²SCAN+rVV10 single points, 19 runs (28 atoms): 44 to 274 s each on 32 vCPUs (AMD EPYC, Intel Xeon).", "r²SCAN+rVV10, also with spin–orbit coupling, and HSE06 band edges, 2 runs (14 to 28 atoms): 103 to 182 s each on 32 vCPUs (AMD EPYC)."]}